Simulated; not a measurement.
{"formula": "Ag4Au3Ga", "space_group": "Immm", "property": "orbital make-up of the electronic states", "method": {"name": "r²SCAN, with Löwdin's projections of the states", "program": "our DFT code", "known_error": "In our tests on 61 crystals, our DFT code and VASP agreed within 0.05 eV on a centre and 1 point on a share nine times in ten, but another choice of orbitals often changes a share by 10 to 60% of itself, and typically moves a centre by 0.1 eV, or by 0.3 for an early metal's d and 0.7 for a metal's p."}, "notes": ["Our DFT code projects the states on free atoms' orbitals, made orthogonal by Löwdin's method, and our own script averages over energy, so counts and shares are approximate.", "A shell's centre is the mean energy of the middle 80% of its filled states, over all its element's atoms, and its marks are the means around their 10% and 90% points. Its count includes its share of the bonds, so a formally empty shell has one too.", "Energies are from the Fermi level, and states are counted down to −12 eV, or −17 for Ga 4s and Ga 4p. A shell may have gaps between its marks, so its centre is a mean and needn't be a level. Weight in a distant band can pull a mark far out, and the centre too.", "Densities of states are of both spins, and are converged to about 5%, except beside narrow peaks and in dips. Those at the Fermi level are averaged over about 0.1 eV, so beside a steep edge they take in its tail.", "These states are calculated without spin–orbit coupling, which would split Au 5d."], "caution": "Some of these results are doubtful; see the notes after them.", "values": {"filled_shells": {"Ag 4d": {"electrons_per_atom": 9.9, "centre_eV": -4.77, "lower_mark_eV": -6.2, "upper_mark_eV": -3.3}, "Au 5d": {"electrons_per_atom": 9.7, "centre_eV": -4.53, "lower_mark_eV": -6.3, "upper_mark_eV": -2.9}, "Ga 4s": {"electrons_per_atom": 1.5, "centre_eV": -6.33, "lower_mark_eV": -9.1, "upper_mark_eV": -1.1}, "Ga 4p": {"electrons_per_atom": 2.5, "centre_eV": -3.72, "lower_mark_eV": -7.0, "upper_mark_eV": -0.5}}, "states_at_the_fermi_level_per_eV_per_atom": 0.28, "mean_states_per_eV_per_atom_in_ranges_from_the_fermi_level": {"−1.5 to 0 eV": 0.29, "−0.3 to 0 eV": 0.29, "0 to 0.3 eV": 0.28, "0 to 1.5 eV": 0.26}, "shares_at_the_fermi_level_percent": {"Ga 4p": 24, "Au 5d": 11, "Ag 4d": 9, "Ga 4s": 6, "the rest": 50}, "states_at_the_fermi_level_per_eV_per_atom_of_its_element": {"Ag 4d": 0.049, "Au 5d": 0.083, "Ga 4s": 0.14, "Ga 4p": 0.53}}, "structure": {"cell": {"a": 4.643, "b": 4.713, "c": 12.651}, "sites": [["Ag", "4i", 0, 0, 0.2493], ["Ag", "4j", 0.5, 0, 0.1228], ["Au", "2a", 0, 0, 0], ["Au", "4j", 0.5, 0, 0.3777], ["Ga", "2c", 0.5, 0.5, 0]], "relaxed_in": "r²SCAN", "starting_structure": "a calculated one from the Alexandria database"}, "ground_state": {"method": "r²SCAN", "program": "our DFT code", "energy_above_hull_meV_per_atom": 79, "magnetic_order": "none"}, "notes_on_the_results": {"notes": ["Within 1.5 eV of the Fermi level the density of states, per eV and atom and averaged over about 0.1 eV, is highest (0.32) at −1.35 eV. Within 1.5 eV of the Fermi level it is lowest (0.22) at the upper end of that range.", "The rest of the states lies in shells that aren't named, such as most elements' outer s, or in no orbital, as between the atoms. At the Fermi level it is so large that the named shells are a poor description. Most metals' empty p shells aren't projected on, so their neighbours' counts and shares take in part of that weight.", "The remaining notes are on the crystal's structure and ground state.", "The crystal's relaxation began in space group C2/m with 8 atoms in the primitive cell, and ended within 0.03 Å of the higher symmetry of space group Immm."]}, "run_times": {"this_property": ["Our DFT code, r²SCAN single point with density of states (8 atoms, 8×8×8 k-mesh, 15×15×15 k-mesh for the density of states): 46 s on 16 vCPUs (AMD EPYC)."]}}